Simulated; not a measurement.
{"formula": "TaRu3Si2", "space_group": "P4/mmm", "property": "orbital make-up of the electronic states", "method": {"name": "r²SCAN, with Löwdin's projections of the states", "program": "our DFT code", "known_error": "In our tests on 61 crystals, our DFT code and VASP agreed within 0.05 eV on a centre and 1 point on a share nine times in ten, but another choice of orbitals often changes a share by 10 to 60% of itself, and typically moves a centre by 0.1 eV, or by 0.3 for an early metal's d and 0.7 for a metal's p."}, "notes": ["Our DFT code projects the states on free atoms' orbitals, made orthogonal by Löwdin's method, and our own script averages over energy, so counts and shares are approximate.", "A shell's centre is the mean energy of the middle 80% of its filled states, over all its element's atoms, and its marks are the means around their 10% and 90% points. Its count includes its share of the bonds, so a formally empty shell has one too.", "Energies are from the Fermi level, and states are counted down to −12 eV, or −17 for Ta 5d and Si 3p. A shell may have gaps between its marks, so its centre is a mean and needn't be a level. Weight in a distant band can pull a mark far out, and the centre too.", "Densities of states are of both spins, and are converged to about 5%, except beside narrow peaks and in dips. Those at the Fermi level are averaged over about 0.1 eV, so beside a steep edge they take in its tail.", "The rest of the states lies in shells that aren't named, such as most elements' outer s, or in no orbital, as between the atoms. Most metals' empty p shells aren't projected on, so their neighbours' counts and shares take in part of that weight.", "These states are calculated without spin–orbit coupling, which would split Ta 5d."], "values": {"filled_shells": {"Ta 5d": {"electrons_per_atom": 3.8, "centre_eV": -2.7, "lower_mark_eV": -5.2, "upper_mark_eV": -0.3}, "Ru 4d": {"electrons_per_atom": 7.5, "centre_eV": -3.03, "lower_mark_eV": -6.2, "upper_mark_eV": -1.0}, "Si 3p": {"electrons_per_atom": 2.6, "centre_eV": -5.02, "lower_mark_eV": -8.5, "upper_mark_eV": -1.7}}, "states_at_the_fermi_level_per_eV_per_atom": 0.55, "mean_states_per_eV_per_atom_in_ranges_from_the_fermi_level": {"−1.5 to 0 eV": 0.68, "−0.3 to 0 eV": 0.51, "0 to 0.3 eV": 0.45, "0 to 1.5 eV": 0.34}, "shares_at_the_fermi_level_percent": {"Ru 4d": 41, "Ta 5d": 40, "Si 3p": 7, "the rest": 12}, "states_at_the_fermi_level_per_eV_per_atom_of_its_element": {"Ta 5d": 1.32, "Ru 4d": 0.45, "Si 3p": 0.11}}, "structure": {"cell": {"a": 2.918, "c": 9.458}, "sites": [["Ta", "1a", 0, 0, 0], ["Ru", "1d", 0.5, 0.5, 0.5], ["Ru", "2h", 0.5, 0.5, 0.1968], ["Si", "2g", 0, 0, 0.3418]], "relaxed_in": "r²SCAN", "starting_structure": "a calculated one from the Alexandria database"}, "ground_state": {"method": "r²SCAN", "program": "our DFT code", "energy_above_hull_meV_per_atom": 36, "magnetic_order": "none"}, "notes_on_the_results": {"notes": ["Within 1.5 eV of the Fermi level the density of states, per eV and atom and averaged over about 0.1 eV, is highest (1.00) at the lower end of that range. Within 1.5 eV of the Fermi level it is lowest (0.23) at +1.05 eV."]}, "run_times": {"this_property": ["Our DFT code, r²SCAN single point with density of states (6 atoms, 576 k-points, 3,388-point k-mesh for the density of states): 28 s on 4 vCPUs (AMD EPYC)."]}}